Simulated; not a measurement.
{"formula": "Rb2Cu2TiS4", "space_group": "P4_2/mcm", "property": "phonon spectrum", "method": {"name": "harmonic phonons by finite displacements in r²SCAN", "program": "The DFT code for the forces and phonopy 4.13 for the interpolation, with our own scripts for the force constants and sums", "known_error": "In our tests of r²SCAN on insulators without moments, the highest optical frequency at Γ, without any longitudinal shift, was typically 1.3% from the measured one (91 crystals) and the entropy at 298 K 1.2% (62), with nine in ten within about 6 and 4%, but one soft polar mode was 30% too low."}, "notes": ["The force constants are from frozen waves at 6 distinct wavevectors, on a superlattice that is at least 11 Å across.", "The LO–TO splitting is from Born charges and ε∞ found by perturbation theory with r²SCAN.", "The optical frequencies at Γ are without the shift of the longitudinal modes.", "The sums over the modes are given whether or not the crystal survives to each temperature, and leave out anharmonicity and thermal expansion.", "An instability between the calculated wavevectors could be missed, as could a weak one to a uniform strain.", "The Debye temperature is that of a Debye spectrum with the same mean frequency, and can lie far from the usual one, which rests on the sound waves.", "The dispersion's lines are in the reciprocal axes of the conventional cell, and run from Γ up to the wave that doubles the primitive cell. A point with * is interpolated, which is least sure for the lowest branches, and can make a real mode imaginary. At ζ = 0 the longitudinal modes have their shift for that direction.", "The remaining notes are on the crystal's structure and ground state.", "r²SCAN puts Cu's and Ag's filled d levels too high, so such a compound's gap is typically 0.6 to 1.1 eV too narrow, and can close."], "structure": {"cell": {"a": 5.591, "c": 13.294}, "sites": [["Rb", "4i", 0.2611, 0.2611, 0], ["Cu", "4e", 0, 0.5, 0.25], ["Ti", "2b", 0, 0, 0.25], ["S", "8o", 0.2387, 0.2387, 0.3454]], "relaxed_in": "r²SCAN", "starting_structure": "a measured one from the Crystallography Open Database"}, "values": {"has_imaginary_modes": false, "highest_frequency_cm-1": 460, "optical_frequencies_at_gamma_cm-1": [43, 43, 58, 58, 71, 71, 73, 74, 74, 80, 81, 86, 87, 91, 92, 94, 96, 102, 102, 104, 104, 144, 148, 174, 174, 175, 175, 189, 189, 189, 193, 195, 195, 217, 218, 232, 233, 251, 251, 252, 252, 278, 278, 381, 382, 431, 431, 431, 438, 438, 445], "highest_longitudinal_frequency_at_gamma_cm-1": 460, "frequencies_at_zone_boundary_cm-1": {"Z": [26, 26, 26, 26, 46, 46, 65, 65, 70, 70, 72, 72, 81, 81, 86, 86, 92, 92, 102, 102, 104, 104, 108, 108, 151, 151, 174, 174, 175, 175, 189, 189, 193, 193, 195, 195, 217, 217, 232, 232, 251, 251, 252, 252, 278, 278, 382, 382, 431, 431, 438, 438, 445, 445], "X": [53, 54, 63, 63, 66, 69, 69, 70, 70, 73, 75, 79, 80, 80, 82, 84, 84, 90, 90, 91, 94, 95, 140, 140, 141, 144, 159, 160, 166, 168, 193, 195, 196, 198, 198, 200, 205, 206, 231, 233, 258, 262, 263, 265, 267, 268, 379, 380, 428, 434, 434, 443, 444, 457], "M": [56, 56, 59, 59, 61, 62, 70, 70, 72, 72, 72, 72, 77, 77, 77, 93, 94, 95, 95, 108, 132, 133, 141, 144, 147, 147, 147, 148, 148, 153, 191, 196, 196, 196, 202, 202, 208, 213, 219, 221, 244, 244, 274, 274, 277, 277, 380, 382, 434, 439, 441, 441, 449, 449], "A": [56, 56, 59, 59, 62, 62, 69, 69, 72, 72, 72, 72, 77, 77, 82, 82, 95, 95, 104, 104, 132, 132, 142, 142, 147, 147, 148, 148, 150, 150, 193, 193, 198, 198, 200, 200, 211, 211, 220, 220, 244, 244, 275, 275, 276, 276, 381, 381, 437, 437, 441, 441, 449, 449], "R": [57, 57, 58, 58, 68, 68, 70, 70, 73, 73, 77, 77, 80, 80, 83, 83, 87, 87, 93, 93, 93, 93, 140, 140, 142, 142, 159, 159, 167, 167, 194, 194, 196, 196, 203, 203, 203, 203, 232, 232, 260, 260, 264, 264, 268, 268, 380, 380, 431, 431, 436, 436, 452, 452]}, "dispersion_cm-1": {"(ζ, 0, 0)": {"ζ = 0": [0, 0, 0, 43, 43, 58, 58, 71, 71, 73, 74, 80, 81, 83, 86, 87, 91, 92, 94, 96, 102, 102, 104, 105, 144, 148, 174, 174, 175, 176, 189, 189, 189, 193, 195, 199, 217, 218, 232, 233, 251, 251, 252, 254, 278, 278, 381, 382, 431, 431, 431, 438, 445, 460], "ζ = 1/4*": [30, 35, 57, 58, 60, 62, 63, 72, 74, 74, 77, 78, 78, 83, 84, 85, 87, 89, 90, 91, 99, 100, 113, 116, 142, 145, 169, 171, 172, 174, 190, 192, 194, 194, 199, 200, 208, 213, 231, 232, 255, 257, 259, 259, 274, 275, 380, 381, 429, 433, 436, 439, 443, 458], "ζ = 1/2": [53, 54, 63, 63, 66, 69, 69, 70, 70, 73, 75, 79, 80, 80, 82, 84, 84, 90, 90, 91, 94, 95, 140, 140, 141, 144, 159, 160, 166, 168, 193, 195, 196, 198, 198, 200, 205, 206, 231, 233, 258, 262, 263, 265, 267, 268, 379, 380, 428, 434, 434, 443, 444, 457]}, "(ζ, ζ, 0)": {"ζ = 0": [0, 0, 0, 43, 43, 58, 58, 71, 71, 73, 74, 80, 81, 83, 86, 87, 91, 92, 94, 96, 102, 102, 104, 105, 144, 148, 174, 174, 175, 176, 189, 189, 189, 193, 195, 199, 217, 218, 232, 233, 251, 251, 252, 254, 278, 278, 381, 382, 431, 431, 431, 438, 445, 460], "ζ = 1/4*": [45, 49, 57, 58, 65, 69, 70, 71, 73, 73, 74, 77, 80, 83, 84, 84, 87, 91, 95, 98, 105, 107, 111, 112, 144, 149, 165, 166, 170, 171, 190, 193, 196, 198, 199, 203, 205, 210, 226, 227, 251, 252, 265, 270, 273, 275, 379, 381, 430, 436, 437, 440, 443, 455], "ζ = 1/2": [56, 56, 59, 59, 61, 62, 70, 70, 72, 72, 72, 72, 77, 77, 77, 93, 94, 95, 95, 108, 132, 133, 141, 144, 147, 147, 147, 148, 148, 153, 191, 196, 196, 196, 202, 202, 208, 213, 219, 221, 244, 244, 274, 274, 277, 277, 380, 382, 434, 439, 441, 441, 449, 449]}, "(0, 0, ζ)": {"ζ = 0": [0, 0, 0, 43, 43, 58, 58, 71, 71, 73, 74, 74, 80, 81, 86, 87, 91, 92, 96, 102, 102, 104, 104, 112, 148, 154, 174, 174, 175, 175, 189, 189, 193, 193, 195, 195, 217, 218, 232, 233, 251, 251, 252, 252, 278, 278, 381, 382, 431, 431, 438, 438, 445, 445], "ζ = 1/4*": [13, 13, 24, 37, 37, 62, 62, 64, 71, 71, 73, 73, 81, 81, 86, 86, 91, 92, 102, 102, 102, 104, 104, 111, 149, 153, 174, 174, 175, 175, 189, 189, 193, 193, 195, 195, 217, 217, 232, 233, 251, 251, 252, 252, 278, 278, 381, 382, 431, 431, 438, 438, 445, 445], "ζ = 1/2": [26, 26, 26, 26, 46, 46, 65, 65, 70, 70, 72, 72, 81, 81, 86, 86, 92, 92, 102, 102, 104, 104, 108, 108, 151, 151, 174, 174, 175, 175, 189, 189, 193, 193, 195, 195, 217, 217, 232, 232, 251, 251, 252, 252, 278, 278, 382, 382, 431, 431, 438, 438, 445, 445]}}, "density_of_states": {"bin_width_cm-1": 25, "percent_of_modes": [0, 2, 17, 18, 5, 6, 7, 9, 7, 4, 9, 1, 0, 0, 0, 4, 0, 9, 2]}, "mean_frequency_cm-1": 184, "mean_frequency_by_element_cm-1": {"Rb": 74, "Cu": 121, "Ti": 302, "S": 240}, "debye_temperature_of_the_mean_frequency_K": 352, "widest_gap_cm-1": 101, "branch_groups": [{"branches": 30, "range_cm-1": [0, 176], "kinetic_energy_percent": {"Rb": 40, "Cu": 34, "S": 20}}, {"branches": 10, "range_cm-1": [188, 233], "kinetic_energy_percent": {"S": 78, "Cu": 15}}, {"branches": 6, "range_cm-1": [244, 278], "kinetic_energy_percent": {"S": 92}}, {"branches": 2, "range_cm-1": [379, 382], "kinetic_energy_percent": {"S": 99}}, {"branches": 6, "range_cm-1": [428, 460], "kinetic_energy_percent": {"Ti": 52, "S": 47}}], "zero_point_energy_meV_per_atom": 34.1, "vibrational_free_energy_meV_per_atom": {"50 K": 33, "100 K": 29, "200 K": 8, "298 K": -23, "600 K": -159, "1000 K": -399}, "vibrational_entropy_J_per_K_mol_atoms": {"50 K": 4.8, "100 K": 13.0, "200 K": 25.7, "298 K": 34.5, "600 K": 51.1, "1000 K": 63.7}, "isochoric_heat_capacity_J_per_K_mol_atoms": {"50 K": 8.4, "100 K": 15.3, "200 K": 21.0, "298 K": 22.9, "600 K": 24.4, "1000 K": 24.7}, "isochoric_specific_heat_at_298_K_J_per_g_K": 0.435, "mean_on_site_force_constant_N_per_m": {"Rb": 29, "Cu": 66, "Ti": 319, "S": 130}, "rms_displacement_along_one_axis_at_298_K_Å": {"Rb": 0.137, "Cu": 0.121, "Ti": 0.087, "S": 0.105}, "rms_displacement_along_one_axis_at_0_K_Å": {"Rb": 0.053, "Cu": 0.052, "Ti": 0.042, "S": 0.054}, "rms_displacement_by_axis_at_298_K_Å": {"Rb": {"c": 0.138, "perpendicular to c": 0.136}, "Cu": {"c": 0.134, "perpendicular to c": 0.113}, "Ti": {"c": 0.097, "perpendicular to c": 0.082}, "S": {"c": 0.113, "perpendicular to c": 0.101}}}, "ground_state": {"method": "r²SCAN", "program": "dft", "energy_above_hull_meV_per_atom": 0, "magnetic_order": "none"}, "notes_on_the_results": {"notes": ["The zone's boundary is listed only where a wave doubles the cell. The softest mode there has 33% of its kinetic energy on Rb, 29% on Cu, 28% on S and 11% on Ti, and moves the atoms mostly perpendicular to c."]}, "run_times": {"this_property": ["r²SCAN single point (18 atoms, 64 k-points): 25 s on 4 vCPUs (AMD EPYC).", "r²SCAN single point, 39 runs: from 11 s (18 atoms, 64 k-points) to 51 s (36 atoms, 32 k-points) on 16 vCPUs (AMD EPYC), summing to 22 min.", "r²SCAN DFPT permittivity and Born charges with their ground state (18 atoms, 32 k-points, further k-points of its own for the field's response): 22 s on 16 vCPUs (AMD EPYC).", "phonopy, phonon spectrum and thermal properties from given force constants (18 atoms): 2 s on 4 vCPUs (AMD EPYC).", "phonopy, phonon density of states from given force constants (18 atoms): 2 s on 4 vCPUs (AMD EPYC).", "phonopy, phonon dispersion from given force constants (18 atoms): 2 s on 4 vCPUs (AMD EPYC).", "Together these used 6.1 vCPU-hours."]}}